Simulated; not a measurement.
{"material": "amorphous SiO₂/largely crystalline HfO₂ with an oxide layer of 50% La and 50% Pr", "family": "dipole layers between amorphous silica and largely crystalline hafnia", "design": {"dopant": "Pr", "codopant": "La", "share": 50}, "added_cations_1e14_per_cm2": {"La": 3.63, "Pr": 3.63}, "method": "Learned potentials made this structure. NEP89 quenched the two films, and PET-MAD relaxed them, and then, with every mass set to 25 u, melted the middle of the stack at 5000 K, held it at 3200 K for 4.5 ps, cooled it to 1400 K in 9 ps and then to 100 K, and relaxed it. r²SCAN in our DFT code at 500 eV (PAW, Γ point, dipole correction) then relaxed it for up to 12 steps, towards 0.12 eV/Å. Atoms tagged 0 stayed where the potentials put them, and those tagged 2 moved as one body. The undoped stacks' and crystalline oxides' values were calculated beforehand in our DFT code, with the same PAW files. A threshold shift is the vacuum step of a blank, which is the same stack with a layer of HfO₂, less this stack's. The learned potential is poor for open 4f shells, so it melted La in place of Pr, and only the DFT relaxation tells the two apart. There Pr is trivalent, with its 4f electrons held in the core, so their levels are left out of the gap.", "check_against_measurements": "This method missed its check: for six elements, differences between mean shifts were 0.32 V off, where 0.25 was allowed and predicting no change gives 0.44. That supports a large change's direction, and not its size. The other quantities are unchecked. No measured shift was compared for Pr.", "limits": "There is no silicon channel, gate metal or fixed charge, and the layer was put at the interface by hand. The potentials have no explicit long-range electrostatics. PET-MAD's energies favour large dipoles more than r²SCAN's do, so it probably exaggerates differences between layers. The slab's free faces can set its gap. The melt's height is fixed by an assumed volume for each oxide, which the added thickness mostly repeats.", "note": "This is one small glass. Its step scatters from glass to glass by 0.6 to 1.2 V, depending on the layer, so only the mean of many is a prediction. A state's shares are as our DFT code divides it among the atoms, and another division would give other shares.", "caution": "Some of these results are doubtful; see the notes after them.", "zero_of_the_shifts": "The blank only adds HfO₂ to HfO₂, which should shift nothing, yet its vacuum step lies 0.26 ± 0.05 V from that of the stack with no layer, for an unknown cause. So the zero of these shifts is unsure by about that much, and those from the blank were mostly more negative than the measured ones.", "threshold_shift_of_all_cells_V": {"mean": -0.665, "standard_error": 0.074, "cells": 126, "mean_from_the_stack_with_no_layer": -0.4}, "r2SCAN": {"vacuum_step_hafnia_less_silica_eV": -1.584, "slab_gap_eV": 4.073, "highest_filled_state_shares": {"Si": 0.04, "O": 0.95, "Hf": 0.0, "Pr": 0.01, "La": 0.0}, "lowest_empty_state_shares": {"Si": 0.02, "O": 0.39, "Hf": 0.05, "Pr": 0.33, "La": 0.2}, "threshold_shift_V": 0.963, "largest_force_left_eV_per_angstrom": 0.647, "dopants": {"La": {"effective_coordination_number": 5.55, "oxygen_bond_angstrom": 2.447, "share_of_its_oxygens_on_Si": 0.58, "share_of_its_oxygens_on_Hf": 0.54}, "Pr": {"effective_coordination_number": 4.93, "oxygen_bond_angstrom": 2.385, "share_of_its_oxygens_on_Si": 0.8, "share_of_its_oxygens_on_Hf": 0.3}}, "Si_O_Si_bridges": 38, "oxygens_on_one_Si": 20, "O_O_bonds": 0}, "structure_from_the_learned_potentials": {"cell_angstrom": [10.5, 10.5, 30.0], "elements": "Si O O Si Si O O O O Si O O O Si O Si O Si O O O O Si O Si Si Si Si O O Si O O O Si Si Si Si O O O O Si O O O Si O O O O O O O O Si O O O O O O O O O Si O Si O Si O Si O O O Hf O O Hf O Hf Hf Hf O O Hf Hf O Hf O O O Hf O Hf O O O O O Hf Hf O O Hf O Hf O O O O O O Hf Hf O O Hf O O O O O Hf O Hf O O O Hf O Hf O O O Hf Hf O O Hf O O O O Pr O Pr O O Pr O O O O La La Pr La O O O La O O", "tags": "01111010111010101101110001110011001101001000010100111111110111100010000121221121212121122221121111212221221111211112212212112222221221121211212111111111111111111111", "positions_angstrom": [[6.169, 8.598, 8.75], [8.229, 0.536, 14.238], [9.983, 3.092, 10.23], [0.218, 8.426, 14.169], [0.16, 10.487, 16.407], [3.147, 6.063, 6.991], [10.317, 9.464, 12.999], [7.966, 6.501, 6.248], [5.71, 7.829, 10.125], [2.663, 5.215, 15.233], [10.494, 8.96, 15.79], [3.481, 0.656, 8.411], [9.236, 0.108, 17.202], [1.668, 5.991, 7.681], [0.37, 4.305, 12.642], [1.436, 3.488, 6.382], [4.443, 8.961, 15.047], [5.236, 1.902, 11.884], [7.749, 8.847, 8.942], [2.355, 4.631, 11.114], [5.332, 1.099, 10.433], [2.39, 8.808, 10.81], [9.06, 3.06, 6.728], [9.16, 4.525, 7.372], [2.323, 1.757, 8.599], [9.794, 3.358, 11.811], [6.993, 4.329, 12.549], [1.349, 7.697, 10.337], [2.502, 4.258, 5.369], [5.231, 5.897, 5.591], [8.93, 7.924, 9.584], [2.657, 3.639, 15.512], [0.892, 1.212, 9.12], [1.892, 6.64, 9.161], [6.632, 7.213, 11.327], [9.426, 1.578, 14.325], [6.396, 6.218, 6.735], [5.581, 9.532, 16.059], [6.425, 4.864, 7.672], [9.197, 1.808, 7.761], [1.642, 10.462, 17.122], [5.918, 7.503, 7.591], [6.14, 3.351, 7.095], [2.119, 2.193, 7.046], [5.834, 2.175, 8.165], [2.999, 2.895, 9.486], [3.899, 4.96, 6.018], [6.298, 5.644, 11.734], [10.445, 3.09, 5.787], [4.702, 3.563, 6.346], [4.696, 0.799, 12.895], [4.306, 3.216, 11.735], [9.728, 2.003, 12.747], [2.047, 1.881, 11.772], [8.232, 7.418, 10.973], [2.838, 3.091, 11.086], [8.533, 4.339, 12.061], [8.996, 0.723, 10.183], [7.493, 2.953, 6.213], [0.986, 6.746, 11.65], [6.444, 8.166, 12.611], [10.41, 8.467, 9.962], [0.27, 1.003, 15.119], [9.209, 6.753, 8.579], [0.376, 6.528, 6.761], [5.028, 0.92, 8.829], [9.708, 7.154, 14.343], [9.854, 1.72, 9.244], [5.696, 10.062, 8.329], [9.309, 6.097, 7.131], [1.32, 4.409, 7.742], [1.554, 5.374, 12.258], [7.173, 10.272, 22.813], [0.194, 0.823, 19.165], [1.92, 2.536, 24.579], [5.424, 3.908, 23.104], [8.878, 1.142, 20.82], [1.439, 5.916, 16.065], [3.675, 6.491, 24.206], [1.937, 6.297, 20.802], [1.923, 3.906, 23.106], [5.565, 10.1, 19.234], [8.922, 9.158, 23.106], [5.044, 9.091, 17.539], [5.426, 5.346, 24.63], [7.215, 2.277, 20.509], [0.178, 7.492, 20.499], [7.172, 7.746, 22.622], [0.175, 6.493, 24.206], [0.17, 7.745, 22.622], [8.923, 7.787, 24.579], [7.19, 0.823, 18.876], [1.854, 10.122, 19.33], [5.425, 0.096, 24.629], [1.87, 4.828, 19.347], [3.725, 0.588, 18.952], [8.962, 8.895, 20.992], [8.95, 3.677, 20.954], [1.92, 7.786, 24.581], [0.175, 3.588, 18.955], [1.922, 9.157, 23.108], [7.175, 6.492, 24.205], [3.668, 7.745, 22.623], [5.42, 3.644, 20.702], [0.173, 1.243, 24.204], [0.173, 10.27, 22.816], [0.174, 2.291, 20.546], [7.523, 3.443, 18.856], [1.813, 8.893, 20.996], [2.962, 8.412, 18.857], [0.169, 2.494, 22.62], [8.933, 5.46, 17.028], [7.091, 6.021, 18.821], [9.02, 4.916, 19.1], [7.136, 7.392, 20.472], [8.923, 0.096, 24.63], [3.667, 2.494, 22.62], [5.47, 4.778, 18.997], [0.175, 5.022, 22.816], [1.924, 0.095, 24.63], [7.41, 8.762, 18.937], [5.42, 2.537, 24.575], [1.89, 3.644, 20.994], [3.621, 7.354, 20.455], [1.926, 5.344, 24.631], [3.674, 1.243, 24.204], [8.92, 2.537, 24.575], [3.674, 5.021, 22.816], [5.421, 7.787, 24.578], [8.924, 3.908, 23.104], [5.4, 3.504, 17.34], [7.174, 1.244, 24.202], [3.672, 10.27, 22.816], [1.981, 1.096, 20.802], [6.62, 2.739, 12.249], [5.423, 9.158, 23.105], [3.672, 2.132, 20.506], [7.169, 2.497, 22.619], [3.182, 3.207, 18.842], [8.984, 10.218, 19.377], [8.924, 5.346, 24.63], [0.289, 6.108, 18.929], [7.174, 5.023, 22.814], [5.368, 8.862, 20.794], [7.331, 2.216, 16.78], [6.889, 8.553, 15.765], [5.778, 6.875, 14.382], [5.666, 0.665, 16.185], [5.396, 6.344, 20.633], [9.942, 4.997, 15.042], [9.012, 2.868, 15.209], [6.874, 4.788, 14.088], [5.473, 1.124, 20.704], [0.014, 8.789, 18.906], [3.6, 2.07, 16.816], [2.58, 10.227, 12.55], [8.332, 10.183, 12.062], [8.693, 7.79, 17.015], [3.664, 5.794, 18.869], [8.905, 6.364, 20.584], [1.84, 8.408, 14.193], [2.726, 8.047, 16.499], [2.383, 5.532, 13.63], [3.972, 6.099, 15.618]]}, "structure_after_r2SCAN": {"cell_angstrom": [10.5, 10.5, 30.0], "elements": "Si O O Si Si O O O O Si O O O Si O Si O Si O O O O Si O Si Si Si Si O O Si O O O Si Si Si Si O O O O Si O O O Si O O O O O O O O Si O O O O O O O O O Si O Si O Si O Si O O O Hf O O Hf O Hf Hf Hf O O Hf Hf O Hf O O O Hf O Hf O O O O O Hf Hf O O Hf O Hf O O O O O O Hf Hf O O Hf O O O O O Hf O Hf O O O Hf O Hf O O O Hf Hf O O Hf O O O O Pr O Pr O O Pr O O O O La La Pr La O O O La O O", "tags": "01111010111010101101110001110011001101001000010100111111110111100010000121221121212121122221121111212221221111211112212212112222221221121211212111111111111111111111", "positions_angstrom": [[6.169, 8.598, 8.75], [7.922, 0.955, 14.204], [10.034, 3.164, 10.091], [-0.129, 8.678, 14.09], [-0.085, 10.877, 16.161], [3.147, 6.063, 6.991], [9.791, 9.569, 12.914], [7.966, 6.501, 6.248], [5.637, 7.927, 10.13], [2.533, 5.36, 15.117], [10.234, 9.317, 15.67], [3.481, 0.656, 8.411], [8.986, 0.64, 16.908], [1.668, 5.991, 7.681], [-0.137, 4.553, 12.535], [1.436, 3.488, 6.382], [4.18, 9.252, 14.745], [5.168, 1.994, 11.873], [7.749, 8.847, 8.942], [2.123, 4.558, 11.375], [5.33, 1.173, 10.429], [2.39, 8.801, 10.774], [9.06, 3.06, 6.728], [9.16, 4.525, 7.372], [2.323, 1.757, 8.599], [9.506, 3.529, 11.557], [6.904, 4.48, 12.39], [1.312, 7.75, 10.266], [2.502, 4.258, 5.369], [5.231, 5.897, 5.591], [8.924, 7.93, 9.587], [2.704, 3.773, 14.992], [0.892, 1.212, 9.12], [1.892, 6.64, 9.161], [6.575, 7.322, 11.312], [9.212, 1.886, 14.144], [6.396, 6.218, 6.735], [5.324, 9.837, 15.75], [6.425, 4.864, 7.672], [9.197, 1.808, 7.761], [1.394, 10.899, 16.865], [5.918, 7.503, 7.591], [6.14, 3.351, 7.095], [2.119, 2.193, 7.046], [5.834, 2.175, 8.165], [2.878, 2.902, 9.57], [3.899, 4.96, 6.018], [6.064, 5.822, 11.792], [10.445, 3.09, 5.787], [4.702, 3.563, 6.346], [4.821, 0.807, 12.867], [4.168, 3.241, 11.763], [9.384, 2.235, 12.55], [1.999, 1.784, 11.867], [8.163, 7.384, 10.935], [2.677, 3.051, 11.18], [8.17, 4.41, 11.402], [8.913, 0.809, 10.171], [7.493, 2.953, 6.213], [0.817, 6.826, 11.533], [6.414, 8.317, 12.57], [10.4, 8.523, 9.866], [0.085, 1.243, 14.786], [9.209, 6.753, 8.579], [0.376, 6.528, 6.761], [5.028, 0.92, 8.829], [9.438, 7.384, 14.448], [9.854, 1.72, 9.244], [5.696, 10.062, 8.329], [9.309, 6.097, 7.131], [1.32, 4.409, 7.742], [1.188, 5.467, 12.254], [6.822, 10.763, 22.455], [-0.117, 1.29, 18.881], [1.568, 3.028, 24.22], [5.072, 4.399, 22.745], [8.544, 1.635, 20.479], [1.504, 5.772, 16.362], [3.324, 6.983, 23.848], [1.58, 6.751, 20.336], [1.572, 4.398, 22.748], [5.255, 10.534, 18.9], [8.571, 9.65, 22.748], [4.691, 9.459, 17.222], [5.075, 5.838, 24.271], [6.869, 2.726, 20.158], [-0.178, 7.96, 20.151], [6.82, 8.238, 22.264], [-0.176, 6.984, 23.848], [-0.181, 8.236, 22.263], [8.572, 8.279, 24.221], [6.86, 1.269, 18.529], [1.541, 10.601, 19.028], [5.074, 0.588, 24.271], [1.53, 5.341, 18.805], [3.415, 1.045, 18.653], [8.646, 9.387, 20.656], [8.618, 4.162, 20.611], [1.569, 8.278, 24.223], [-0.167, 4.063, 18.565], [1.571, 9.648, 22.749], [6.824, 6.984, 23.847], [3.317, 8.236, 22.264], [5.082, 4.1, 20.349], [-0.178, 1.735, 23.846], [-0.178, 10.762, 22.457], [-0.128, 2.8, 20.193], [7.2, 3.86, 18.51], [1.456, 9.355, 20.662], [2.649, 8.894, 18.556], [-0.182, 2.986, 22.261], [8.539, 5.8, 16.742], [6.708, 6.459, 18.491], [8.638, 5.342, 18.803], [6.747, 7.828, 20.142], [8.572, 0.588, 24.271], [3.315, 2.986, 22.262], [5.104, 5.171, 18.598], [-0.176, 5.514, 22.458], [1.573, 0.587, 24.272], [7.056, 9.222, 18.643], [5.069, 3.029, 24.217], [1.559, 4.151, 20.574], [3.286, 7.792, 20.125], [1.575, 5.836, 24.273], [3.322, 1.735, 23.846], [8.569, 3.029, 24.217], [3.322, 5.513, 22.458], [5.07, 8.279, 24.219], [8.572, 4.4, 22.745], [5.144, 3.908, 16.966], [6.823, 1.736, 23.844], [3.321, 10.762, 22.458], [1.67, 1.589, 20.479], [6.477, 2.886, 12.315], [5.071, 9.65, 22.747], [3.348, 2.631, 20.157], [6.818, 2.988, 22.261], [2.947, 3.723, 18.472], [8.655, 10.704, 19.058], [8.573, 5.838, 24.271], [-0.139, 6.62, 18.532], [6.823, 5.515, 22.455], [5.016, 9.317, 20.46], [7.106, 2.543, 16.416], [6.634, 8.846, 15.571], [5.885, 6.952, 14.335], [5.44, 0.965, 15.9], [5.034, 6.778, 20.344], [9.906, 5.232, 15.03], [8.957, 3.164, 15.096], [7.11, 4.961, 13.919], [5.148, 1.57, 20.364], [-0.331, 9.261, 18.574], [3.412, 2.341, 16.518], [2.72, 10.163, 12.557], [7.927, 10.481, 12.051], [8.509, 8.115, 16.853], [3.389, 6.329, 18.452], [8.536, 6.848, 20.24], [1.494, 8.619, 14.072], [2.598, 8.3, 16.307], [1.643, 5.79, 13.777], [3.808, 6.35, 15.193]]}, "notes_on_the_results": {"known_limit": "Where our DFT code holds a lanthanide's 4f shell in the core, it uses pslibrary's PAW files with an added f projector. That projector was set by agreement with VASP, so a repeat in VASP isn't wholly independent. "}, "run_times": ["melt and quench of 2 cells with the learned potential PET-MAD, 64 runs (164 atoms): 2,612 to 6,873 s each on 4 vCPUs (AMD EPYC, Intel Xeon).", "r²SCAN relaxation in our DFT code, 126 runs (164 atoms): 172 to 1,145 s each on 16 vCPUs (AMD EPYC, Intel Xeon).", "HSE06 single point in our DFT code, 4 runs (164 atoms): 485 to 807 s each on 16 vCPUs (AMD EPYC, Intel Xeon)."]}